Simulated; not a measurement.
{"subject": "Diffusion of one Si adatom on θ-TaN(0001), with a full layer of NH in the places of the next N", "series": ["Adatoms on θ-TaN(0001), with a full layer of NH in the places of the next N, in which the adatom changes"], "substrate": "The cell has Ta₄₈H₁₂N₄₈ and one adatom, in 10.15 × 10.15 Å at 120°, and is 26.4 Å high. The slab was cut from the bulk crystal, with 7 atomic layers, and Ta outermost on both sides before its top was covered. The lowest 3 are held at the bulk's places. Its lattice constants are r²SCAN+rVV10's. θ-TaN has the structure of WC, and isn't the usual hexagonal phase, ε. Barrier films are mostly cubic or amorphous. The full, ordered layer is an idealised ending. The clean slab was relaxed in each semilocal method, also from one random shake, which found nothing lower by over 0.02 eV.", "method": {"rev-vdW-DF2": "Plane-wave PAW in the DFT code, with a cutoff of 510 eV (the middle of a smooth one), 3 × 3 k-points centred on Γ, Gaussian smearing of 0.15 eV extrapolated to zero, and a dipole correction. Sites and saddles were run without spin, unless a test of each found a lower magnetic state. Each site and saddle is converged to 0.03 eV/Å on DFT's own forces, and each saddle's DFT curvature along its path is negative or nearly zero, unless a doubt says otherwise. Forces had an SCF tolerance of 1e-6 eV an atom, which is looser than the default. Each energy had the default, and the program's search for lower electronic states. In a magnetic slab that search keeps the order of the slab's moments.", "r²SCAN+rVV10": "Converged in the same way in the same cell, with a cutoff of 510 eV. Its points began at rev-vdW-DF2's, and it had no search of its own for other sites or paths.", "RPBE": "Converged in the same way in the same cell, with a cutoff of 510 eV. Its points began at rev-vdW-DF2's, and it had no search of its own for other sites or paths.", "search": "The learned potential PET-MAD-S v1.6.0 and then PET-OMat-S v1.0.0, corrected to this case's 25 rev-vdW-DF2 points, proposed the structures. From 6 unlike places it found 3 sites and traced 3 paths between sites. Exchange with the surface's atoms isn't covered. Every energy here is DFT's, but which sites a saddle joins, and the stability of each point in other directions, rest on that corrected potential. Two uncorrected potentials also relaxed starts on and between the surface's caps, and gave no new low site.", "left_out": "The energies have no zero-point or thermal part, and no spin–orbit coupling. The cell is neutral, and the surface has no defects but those named."}, "known_errors": ["Against 87 measured barriers on flat faces, mostly of metals, r²SCAN+rVV10's median error is 26% (0.08 eV), more often too high than too low, which misses our mark of 20%. Between cases that share an adatom or a substrate and differ by over 0.1 eV, it has the right order in 169 of 186 pairs, with a mean error of 47% of the mean difference. The measurements have errors too, and those of different laboratories sometimes differ severalfold. Only 9 of them aren't on metals (Ge(001), Si(001), TiO2(110), graphene), and there the median error is 31% (0.09 eV), or 26% in PBEsol.", "Against 26 measured adsorption energies of metal atoms, nearly all on metals, r²SCAN+rVV10's median error is 26% (0.53 eV; always guessing the measured median gives 15%), and it binds too strongly in 21. That misses our mark of 10%.", "A harder search from other starts, begun on another potential, was made for 19 random cases of this sort (4 slower ones, on the less symmetric faces above all, had not ended, and may do worse). It changed 1 of 18 barriers by over 0.03 eV (+0.12 eV), and 3 more had a value in only one of the searches. Rearranged structures are only met by chance, and it met one over 0.1 eV below the usual search's lowest in 4 of those cases. In one its lowest site was 0.1 eV (3%) lower.", "Thicker or wider slabs of this sort weren't tried with an adatom."], "meanings": "An adsorption energy is from the clean slab and the free atom, and is negative where the atom binds. A barrier for hopping is the highest saddle on the lowest route that was found from the adatom's lowest site to a copy of it, less that site's energy. A structure counts as rearranged, and not as a site, if an atom of the slab has left its place, or if the adatom lies over 2 Å below where it would touch the slab from above (by covalent radii). Hydrogen isn't counted in that height, and at a site the hydrogens may have turned, and one may have left its atom, by up to 4.2 Å.", "doubts": ["Some of these results are doubtful; see the notes after them."], "energies_eV": {"barrier for hopping, in the easiest direction": {"rev-vdW-DF2": 0.681, "r²SCAN+rVV10": 0.744, "RPBE": 0.668}, "adsorption energy": {"rev-vdW-DF2": -4.528, "r²SCAN+rVV10": -4.726, "RPBE": -3.936}, "adsorption energy in a structure with a surface bond to H opened": {"rev-vdW-DF2": -3.423, "r²SCAN+rVV10": -3.455, "RPBE": -2.806}}, "agreement_between_methods": ["The barrier for hopping spans 0.076 eV among these 3 methods, or 11% of their mean size.", "The adsorption energy spans 0.790 eV among these 3 methods, or 18% of their mean size.", "The adsorption energy in a structure with a surface bond to H opened spans 0.649 eV among these 3 methods, or 20% of their mean size.", "They agree on the sign of each energy that more than one of them gives."], "rates_per_second": {"about": "At 25, 100, 250 and 400 °C, for crossing one copy of that saddle from the site that its barrier counts from, by transition-state theory with no tunnelling or recrossing. The prefactors haven't been checked against measurements, and an error of 0.1 eV in a barrier changes a rate 49-fold at 25 °C and 5.6-fold at 400 °C.", "hopping, in the easiest direction": {"prefactor": "6.2e12, 7.8e12, 1.1e13, 1.4e13 (assumed to be kT/h, so these rates may be tenfold off or more)", "rev-vdW-DF2": "1.9e1, 4.9e3, 3.0e6, 1.1e8", "r²SCAN+rVV10": "1.6e0, 7.0e2, 7.4e5, 3.8e7", "RPBE": "3.2e1, 7.4e3, 4.0e6, 1.4e8", "fastest_over_slowest": "19, 11, 5.4, 3.7"}}, "routes_in_rev-vdW-DF2": {"barrier for hopping, in the easiest direction": "Routes of this height span the whole plane. On the corrected potential one of them has 3 moves, of 1.2, 0.9 and 1.2 Å, and advances by (2.5, 1.5) Å. At its highest saddle it is mostly the surface's atoms that move."}, "sites_and_saddles_in_rev-vdW-DF2": {"lowest site": {"nearest_neighbours_A": "3 N at 1.87, 3 H at 2.35, 3 Ta at 2.96", "height_over_the_clean_slab's_outermost_atom_A": 0.16, "most_displaced_atom_of_the_slab": "H, by 0.65 Å", "adatom's_Bader_charge_e": 1.62, "adatom's_Hirshfeld_moment_muB": 0.0, "change_in_the_work_function_eV": 0.31, "atoms_around_the_adatom_A": "Si 0.00 0.00 0.00; N -0.79 -1.37 -1.00; N -0.79 1.37 -1.00; N 1.58 0.00 -1.00; H -1.17 2.02 -0.30; H 2.33 0.00 -0.30; H -1.17 -2.02 -0.30; Ta 0.86 1.48 -2.42; Ta 0.86 -1.48 -2.42; Ta -1.71 0.00 -2.42; H -3.38 0.00 -0.14; H 1.69 2.93 -0.14; H 1.69 -2.93 -0.14; N 1.70 2.94 -1.16; N -3.40 0.00 -1.16; N 1.70 -2.94 -1.16; Ta 3.38 0.00 -2.43; Ta -1.69 2.93 -2.43; Ta -1.69 -2.93 -2.43"}, "saddle of the hop": {"energy_over_the_lowest_site_eV": 0.681, "nearest_neighbours_A": "1 N at 1.90, 2 N at 1.96, 1 H at 2.34, 2 H at 2.37, 1 Ta at 2.59", "height_over_the_clean_slab's_outermost_atom_A": 0.26, "most_displaced_atom_of_the_slab": "H, by 0.72 Å", "adatom's_Bader_charge_e": 1.48, "adatom's_Hirshfeld_moment_muB": 0.0, "change_in_the_work_function_eV": 0.27, "adatom's_rough_share_of_the_motion_along_the_path": 0.03, "atoms_around_the_adatom_A": "Si 0.00 0.00 0.00; N -1.55 0.00 -1.11; N 0.82 1.41 -1.09; N 0.82 -1.41 -1.09; H -2.30 0.00 -0.41; H 1.58 1.71 -0.46; H 1.58 -1.71 -0.46; Ta 0.11 0.00 -2.59; H -1.61 -2.95 -0.25; H -1.61 2.95 -0.25; H 3.54 0.00 -0.24; N -1.62 -2.95 -1.27; N -1.62 2.95 -1.27; N 3.47 0.00 -1.26; Ta -2.43 -1.48 -2.52; Ta -2.43 1.48 -2.52; Ta 0.07 2.92 -2.50; Ta 0.07 -2.92 -2.50; Ta 2.63 -1.45 -2.53; Ta 2.63 1.45 -2.53"}, "other site 1": {"energy_over_the_lowest_site_eV": 0.607, "nearest_neighbours_A": "1 N at 1.82, 1 N at 1.83, 2 H at 2.29, 1 H at 2.48, 1 N at 2.54, 1 Ta at 2.67", "height_over_the_clean_slab's_outermost_atom_A": 0.35, "most_displaced_atom_of_the_slab": "H, by 0.80 Å", "adatom's_Bader_charge_e": 1.38, "adatom's_Hirshfeld_moment_muB": 0.0, "change_in_the_work_function_eV": 0.16, "atoms_around_the_adatom_A": "Si 0.00 0.00 0.00; N 0.45 1.35 -1.14; N 0.45 -1.35 -1.14; H 0.21 -2.20 -0.60; H 0.22 2.20 -0.60; H -2.46 0.00 -0.33; N -2.18 0.00 -1.32; Ta -0.49 0.00 -2.63; H 3.00 0.00 -0.34; N 2.96 0.00 -1.36; Ta 2.08 1.45 -2.60; Ta 2.08 -1.45 -2.60; H -2.19 2.96 -0.33; H -2.19 -2.96 -0.33; N -2.15 2.94 -1.35; N -2.15 -2.94 -1.35; Ta -0.47 2.93 -2.62; Ta -0.47 -2.93 -2.62; H 2.94 2.90 -0.33; H 2.94 -2.91 -0.33"}, "other site 2": {"energy_over_the_lowest_site_eV": 0.705, "nearest_neighbours_A": "3 N at 1.94, 3 H at 2.36, 1 Ta at 2.59", "height_over_the_clean_slab's_outermost_atom_A": 0.26, "most_displaced_atom_of_the_slab": "H, by 0.74 Å", "adatom's_Bader_charge_e": 1.49, "adatom's_Hirshfeld_moment_muB": 0.0, "change_in_the_work_function_eV": 0.28, "atoms_around_the_adatom_A": "Si 0.00 0.00 0.00; N 0.84 1.36 -1.10; N -1.60 0.05 -1.09; N 0.76 -1.41 -1.10; H 0.81 2.17 -0.46; H 1.47 -1.79 -0.45; H -2.29 -0.39 -0.46; Ta 0.00 0.00 -2.59; H -1.73 2.95 -0.25; H 3.41 0.02 -0.25; H -1.69 -2.97 -0.25; N -1.70 2.95 -1.27; N 3.40 -0.01 -1.27; N -1.71 -2.94 -1.27; Ta 2.53 1.45 -2.50; Ta -2.52 1.47 -2.50; Ta -0.01 -2.92 -2.50; Ta -0.02 2.92 -2.53; Ta 2.54 -1.45 -2.53; Ta -2.52 -1.48 -2.53"}, "structure with a surface bond to H opened": {"found": "Apart from the search, by a relaxation that began with the atom inside such a bond. Here one N–H bond has gone from 1.02 to 2.54 Å, with that H 1.57 Å from the adatom. Any other method relaxed this structure.", "nearest_neighbours_A": "1 H at 1.57, 1 N at 1.72, 1 H at 2.59, 1 H at 2.77, 1 H at 2.89, 1 N at 2.90, 1 N at 3.04, 1 Ta at 3.06", "height_over_the_clean_slab's_outermost_atom_A": 0.61, "most_displaced_atom_of_the_slab": "H, by 1.83 Å, with its neighbours 1 Si at 1.57 Å", "adatom's_Hirshfeld_moment_muB": 0.0, "atoms_around_the_adatom_A": "Si 0.00 0.00 0.00; H 1.29 0.77 0.46; N 0.44 -0.47 -1.59; H -2.29 1.04 -0.61; H 0.50 2.65 -0.61; H -2.11 -1.88 -0.62; N -2.17 1.04 -1.63; N 0.43 2.54 -1.62; Ta -0.43 1.04 -2.85; H 2.90 1.04 -0.63; N -2.13 -1.90 -1.64; H 0.40 -3.34 -0.62; Ta -0.43 -1.89 -2.88; H 2.95 -1.86 -0.62; N 2.97 1.05 -1.65; Ta 2.11 -0.42 -2.88; N 0.41 -3.36 -1.64; N 2.96 -1.89 -1.64; Ta -2.96 -0.43 -2.88"}}, "clean_surface": {"work_function_eV": {"rev-vdW-DF2": 3.18, "r²SCAN+rVV10": 2.89, "RPBE": 2.87}, "top_layer's_d_band_centre_from_the_Fermi_level_eV": {"rev-vdW-DF2": {"Ta": 2.07}}, "largest_Hirshfeld_moment_of_an_atom_muB": {"rev-vdW-DF2": 0.0, "r²SCAN+rVV10": 0.32, "RPBE": 0.0}}, "free_atom": {"moment_muB": {"rev-vdW-DF2": 2.0, "r²SCAN+rVV10": 2.0, "RPBE": 2.0}}, "notes_on_the_results": {"doubts": ["The search's lowest site opens no bond of the surface's caps. A separate start, with the atom inside one of the surface's bonds to H, ended with one N–H bond open, 1.11 eV higher in rev-vdW-DF2. That is only a local minimum, and other such structures, which can be far lower, weren't sought.", "For the clean slab, the program warned in r²SCAN+rVV10 that a lower magnetic order may exist.", "For the lowest site and saddle of the hop, the program warned in r²SCAN+rVV10 that it couldn't confirm the electronic state as the lowest.", "The clean slab is magnetic in r²SCAN+rVV10 (up to 0.32 μB on an atom), but not in rev-vdW-DF2 and RPBE. That magnetism may be an error of the functional, which its values then carry."]}, "run_times": ["r²SCAN+rVV10 relaxation of a clean slab (108 atoms): 7,607 s on 16 vCPUs (AMD EPYC).", "rev-vdW-DF2 relaxation of a clean slab, 2 runs (108 atoms): 105 to 492 s each on 16 vCPUs (AMD EPYC).", "search for sites and paths on the learned potential PET-MAD-S v1.6.0 (109 atoms): 660 s on 8 vCPUs (AMD EPYC).", "rev-vdW-DF2 single points that steer the search in the DFT code, 3 runs (109 atoms): 204 to 630 s each on 16 vCPUs (AMD EPYC, Intel Xeon).", "search for sites and paths on the learned potential PET-OMat-S v1.0.0, corrected to the DFT points so far, 5 runs (109 atoms): 149 to 299 s each on 8 vCPUs (AMD EPYC, Intel Xeon).", "rev-vdW-DF2 points that settle a minimum, and its search for lower states, in the DFT code, 3 runs (109 atoms): 555 to 807 s each on 16 vCPUs (AMD EPYC, Intel Xeon 6975P-C).", "rev-vdW-DF2 points that settle a saddle, and its search for lower states, in the DFT code, 3 runs (109 atoms): 727 to 2,448 s each on 16 vCPUs (AMD EPYC, Intel Xeon).", "search for sites between the caps, on the learned potential PET-MAD-S v1.6.0 (109 atoms): 86 s on 16 vCPUs (AMD EPYC).", "search for sites between the caps, on the learned potential PET-OMat-S v1.0.0 (109 atoms): 40 s on 16 vCPUs (Intel Xeon).", "rev-vdW-DF2 single point of a clean slab, with the search for lower states, in the DFT code (108 atoms): 520 s on 16 vCPUs (AMD EPYC).", "rev-vdW-DF2 states of a free atom in the DFT code (1 atoms): 146 s on 8 vCPUs (AMD EPYC).", "rev-vdW-DF2 points that settle a minimum, and its search for lower states, in the DFT code (109 atoms): 73 s on one H100.", "r²SCAN+rVV10 points that settle a minimum, and its search for lower states, in the DFT code (109 atoms): 159 s on one H100.", "RPBE relaxation of a clean slab, 2 runs (108 atoms): 105 to 1,161 s each on 16 vCPUs (AMD EPYC).", "RPBE points that settle a minimum, and its search for lower states, in the DFT code (109 atoms): 46 s on one H100.", "r²SCAN+rVV10 single point of a clean slab, with the search for lower states, in the DFT code (108 atoms): 3,255 s on 16 vCPUs (AMD EPYC).", "r²SCAN+rVV10 states of a free atom in the DFT code (1 atoms): 153 s on 8 vCPUs (AMD EPYC).", "r²SCAN+rVV10 points that settle a minimum, and its search for lower states, in the DFT code (109 atoms): 4,065 s on 32 vCPUs (AMD EPYC 9755).", "r²SCAN+rVV10 points that settle a saddle, and its search for lower states, in the DFT code, 2 runs (109 atoms): 2,436 to 4,682 s each on 32 vCPUs (AMD EPYC, Intel Xeon).", "RPBE single point of a clean slab, with the search for lower states, in the DFT code (108 atoms): 1,010 s on 16 vCPUs (AMD EPYC).", "RPBE states of a free atom in the DFT code (1 atoms): 94 s on 8 vCPUs (AMD EPYC 9755).", "RPBE points that settle a minimum, and its search for lower states, in the DFT code (109 atoms): 536 s on 16 vCPUs (AMD EPYC).", "RPBE points that settle a saddle, and its search for lower states, in the DFT code, 2 runs (109 atoms): 1,328 to 1,489 s each on 16 vCPUs (Intel Xeon)."]}